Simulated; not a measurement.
{"formula": "TiO2", "space_group": "C2/m", "property": "point defect", "of": {"defect": "Ni on Ti's site", "site": ["Ti", "4i", 0.1007, 0, 0.2097]}, "method": {"name": "HSE06 supercell at one k-point, with the atoms held where r²SCAN left them after a search in PBEsol, and corrected for its size", "program": "VASP 6.6.1, with our DFT code for the band gap and the permittivities, and pydefect 0.10.1 for the correction", "known_error": "Twelve levels of V to Ni in five semiconductors, none an oxide or halide, lay 0.2 eV too near the valence band on average and up to 0.75."}, "notes": ["The remaining notes are on the crystal's structure and ground state.", "In a wide-gap oxide of Ti, V, Nb, Ta, Mo or W, the gap in r²SCAN is typically 0 to 15% below the measured edge of absorption, by our tests."], "caution": "Some of these results are doubtful; see the notes after them.", "values": {"stable_charges": null, "transition_levels": null}, "structure": {"cell": {"a": 12.187, "b": 3.733, "c": 6.561, "beta": 107.01}, "sites": [["Ti", "4i", 0.1007, 0, 0.2097], ["Ti", "4i", 0.1944, 0, 0.7827], ["O", "4i", 0.0583, 0, 0.8705], ["O", "4i", 0.133, 0, 0.5036], ["O", "4i", 0.264, 0, 0.1531], ["O", "4i", 0.3615, 0, 0.7942]], "relaxed_in": "r²SCAN", "starting_structure": "a calculated one from the Materials Project"}, "ground_state": {"method": "r²SCAN", "program": "our DFT code", "energy_above_hull_meV_per_atom": 0, "magnetic_order": "none"}, "notes_on_the_results": {"notes": ["Charges from +4 to −4 were calculated, in a supercell of 96 atoms whose images lie 9.9 Å apart. There, at one mean-value k-point, away from Γ, VASP relaxed 41 defect structures with PBEsol, and then, with r²SCAN, the best at each charge that the defect held. A relaxation stops, often at its first step in the second functional, once it is predicted to gain under 4 meV more in the first or 8 meV in the second, and that gain is counted. One that runs out of steps may have up to 50 meV left. The size correction (after Kumagai and Oba) uses a static permittivity of 26 to 32 by axis. Of two sites it is on the one that is lowest at a charge of −2, by 0.03 eV in PBEsol. Its other charges were started only there, and on another site its levels may differ.", "VASP then ran HSE06 on seven of the defect's structures and on the perfect cell, with the atoms held. Those are the states that were stable in r²SCAN or might become so, and the hybrid hasn't tested any other charge. The valence-band top is the perfect cell's highest level, moved by r²SCAN's step from its k-point to the true top, and the gap of 4.4 eV is HSE06's by our DFT code.", "Its levels in HSE06 aren't settled, since not every run finished soundly.", "Counting from the valence-band top, the study from r²SCAN's energies, in the same gap, has (+4/+3) at 0.12 eV; (+3/0) at 0.99 eV; (0/−1) at 1.84 eV; (−1/−2) at 2.09 eV. Not all of that study's levels are settled.", "These further numbers aren't settled. By HSE06's own states, at +3, +2, +1, 0, −1 and −2, (+3/0) lies 1.21 eV above the valence-band top, (0/−1) lies 1.35 eV above the valence-band top and (−1/−2) lies 1.66 eV above the valence-band top.", "Another form of this crystal is 2 meV per atom lower, so this one may be unstable to a distortion that this supercell can't hold."]}, "run_times": {"this_property": ["Our DFT code, r²SCAN single point (12 atoms, 72 k-points): 7 s on 4 vCPUs (AMD EPYC).", "Our DFT code, HSE06 single point with band energies (12 atoms, 36 k-points, bands at 6 k-points): 52 s on 16 vCPUs (AMD EPYC).", "Our DFT code, r²SCAN single point with band energies (12 atoms, 135 k-points, bands at 4 k-points): 7 s on 4 vCPUs (AMD EPYC).", "Our DFT code, r²SCAN DFPT Γ-point phonons, permittivity and Born charges with their ground state (12 atoms, 72 k-points, further k-points of its own for the field's response): 17 s on 16 vCPUs (AMD EPYC).", "pydefect, finite-size charge corrections, 54 runs: 2 to 5 s each on 4 vCPUs, summing to 2.5 min.", "Its runs, timed or not, include those on the perfect crystal, and the semilocal search for the defect's structures."]}}